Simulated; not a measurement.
{"formula": "Ta2Nb3Ru", "space_group": "Cmmm", "property": "Bader charges", "method": {"name": "r²SCAN, with Bader's analysis of the density", "program": "our DFT code", "known_error": "In our tests on over 100 crystals, our DFT code's and VASP's mean charges of an element differed by 0.01 e in the median, and by about 0.3 e at most, in perchlorates, where our DFT code's match a calculation with all the electrons."}, "notes": ["Sites are numbered by element in the order of the structure's list, and are given only where an element's atoms differ by 0.05 e or more.", "A Bader charge is not an oxidation state: in a salt it's usually smaller, and in an alloy it also counts how the atoms share the space.", "Our own script averages the atoms' charges, and gives any maximum of the density on a bond between two like atoms of a non-metal or metalloid to those atoms.", "Electrons between the atoms, as in an electride, count as an atom's unless the density has a maximum there.", "The values leave out spin–orbit coupling."], "structure": {"cell": {"a": 4.581, "b": 13.71, "c": 6.559}, "sites": [["Ta", "2a", 0, 0, 0], ["Ta", "2d", 0, 0, 0.5], ["Ta", "4i", 0, 0.3322, 0], ["Nb", "4l", 0, 0.5, 0.255], ["Nb", "8n", 0, 0.1687, 0.257], ["Ru", "4j", 0, 0.3324, 0.5]], "relaxed_in": "r²SCAN", "starting_structure": "a calculated one from the Alexandria database"}, "values": {"mean_charges_e": {"Ta": -0.03, "Nb": 0.45, "Ru": -1.29}, "charges_of_unlike_sites_e": {"Ta1": -0.04, "Ta2": 0.04, "Ta3": -0.06, "Nb1": 0.38, "Nb2": 0.48}, "mean_basin_volumes_Å3": {"Ta": 17.9, "Nb": 15.8, "Ru": 19.8}}, "ground_state": {"method": "r²SCAN", "program": "our DFT code", "energy_above_hull_meV_per_atom": 43, "magnetic_order": "none"}, "run_times": {"this_property": ["Our DFT code, r²SCAN single point with Bader charges (12 atoms, 432 k-points): 72 s on 4 vCPUs (AMD EPYC)."]}}